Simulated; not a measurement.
{"formula": "Li3Cu2W4O16", "space_group": "P1", "property": "electric field gradients and quadrupole couplings", "method": {"name": "r²SCAN", "program": "dft", "known_error": "In our tests on 74 crystals, none a known magnet or with a U, 83 quadrupole couplings lay typically 10% from the measured ones, but small ones can be far off, and in four salts with nearly degenerate d orbitals Fe's Mössbauer splittings were mostly 1.6 to 3 times too large."}, "notes": ["The gradients are for atoms at rest. Vzz is the tensor's principal value of largest size. A coupling is the size of eQVzz/h, for the isotope's tabulated quadrupole moment Q (Stone, IAEA, INDC(NDS)-0833, 2021). A site's number counts its element's sites in the structure's order.", "Spin–orbit coupling is left out, which can move the gradients at and beside W. In our tests it moved some heavy elements' by next to nothing, and Bi's in Bi₂Se₃ by over half.", "We haven't compared a gradient at W1, W2, W3 and W4 with measurement, so the known error doesn't cover it.", "The gradients are those of the magnetic state, whose order, uneven filling of the orbitals or slight distortion can give a site a gradient or an asymmetry that the structure's symmetry forbids. Where it makes a site's atoms differ, the largest is given. An NQR line leaves out the hyperfine field of that order, which would split it.", "The remaining notes are on the crystal's structure and ground state.", "r²SCAN can choose the wrong magnetic order, or give one to a crystal that really has none."], "caution": "Some of these results are doubtful; see the notes after them.", "structure": {"cell": {"a": 5.726, "b": 6.624, "c": 7.995, "alpha": 72.12, "beta": 81.02, "gamma": 72.03}, "sites": [["Li", "1a", 0, 0, 0], ["Li", "1a", 0.1355, 0.7038, 0.7391], ["Li", "1a", 0.4951, 0.4843, 0.4864], ["Cu", "1a", 0.0634, 0.8485, 0.3642], ["Cu", "1a", 0.5691, 0.3551, 0.8742], ["W", "1a", 0.0573, 0.3969, 0.1589], ["W", "1a", 0.0734, 0.3015, 0.5779], ["W", "1a", 0.5541, 0.9029, 0.6574], ["W", "1a", 0.586, 0.8042, 0.082], ["O", "1a", 0.0483, 0.1183, 0.1852], ["O", "1a", 0.1022, 0.5793, 0.5525], ["O", "1a", 0.2023, 0.9891, 0.5891], ["O", "1a", 0.2399, 0.448, 0.9502], ["O", "1a", 0.2717, 0.3465, 0.3194], ["O", "1a", 0.3525, 0.8635, 0.93], ["O", "1a", 0.4138, 0.7561, 0.2891], ["O", "1a", 0.4231, 0.2101, 0.6529], ["O", "1a", 0.5239, 0.6126, 0.6935], ["O", "1a", 0.6083, 0.0904, 0.0406], ["O", "1a", 0.7206, 0.4999, 0.0756], ["O", "1a", 0.7256, 0.9344, 0.4545], ["O", "1a", 0.789, 0.8402, 0.8072], ["O", "1a", 0.8426, 0.3637, 0.4264], ["O", "1a", 0.8941, 0.2602, 0.7889], ["O", "1a", 0.9295, 0.7181, 0.1539]], "relaxed_in": "r²SCAN", "starting_structure": "a calculated one from the Materials Project"}, "values": {"sites": {"Li1": {"Vzz_1e21_V_per_m2": 0.078, "asymmetry": 0.6, "isotope": "7Li", "quadrupole_coupling_size_MHz": 0.075, "highest_NQR_line_MHz": 0.04}, "Li2": {"Vzz_1e21_V_per_m2": 0.075, "asymmetry": 0.72, "isotope": "7Li", "quadrupole_coupling_size_MHz": 0.073, "highest_NQR_line_MHz": 0.039}, "Li3": {"Vzz_1e21_V_per_m2": 0.109, "asymmetry": 0.32, "isotope": "7Li", "quadrupole_coupling_size_MHz": 0.105, "highest_NQR_line_MHz": 0.054}, "Cu1": {"Vzz_1e21_V_per_m2": -14.4, "asymmetry": 0.11, "Vzz_axis": "at 90° to its shortest bond (to O)", "isotope": "63Cu", "quadrupole_coupling_size_MHz": 76.7, "highest_NQR_line_MHz": 38.4}, "Cu2": {"Vzz_1e21_V_per_m2": -20.8, "asymmetry": 0.11, "Vzz_axis": "at 87° to its shortest bond (to O)", "isotope": "63Cu", "quadrupole_coupling_size_MHz": 111, "highest_NQR_line_MHz": 55.4}, "W1": {"Vzz_1e21_V_per_m2": 36.1, "asymmetry": 0.41}, "W2": {"Vzz_1e21_V_per_m2": 25.2, "asymmetry": 0.79}, "W3": {"Vzz_1e21_V_per_m2": 19.1, "asymmetry": 0.12}, "W4": {"Vzz_1e21_V_per_m2": 26.1, "asymmetry": 0.16}, "O1": {"Vzz_1e21_V_per_m2": 4.72, "asymmetry": 0.95, "isotope": "17O", "quadrupole_coupling_size_MHz": 2.92, "highest_NQR_line_MHz": 0.779}, "O2": {"Vzz_1e21_V_per_m2": 5.71, "asymmetry": 0.74, "isotope": "17O", "quadrupole_coupling_size_MHz": 3.54, "highest_NQR_line_MHz": 0.977}, "O3": {"Vzz_1e21_V_per_m2": -3.19, "asymmetry": 0.55, "isotope": "17O", "quadrupole_coupling_size_MHz": 1.97, "highest_NQR_line_MHz": 0.563}, "O4": {"Vzz_1e21_V_per_m2": 9.07, "asymmetry": 0.23, "isotope": "17O", "quadrupole_coupling_size_MHz": 5.61, "highest_NQR_line_MHz": 1.67}, "O5": {"Vzz_1e21_V_per_m2": -1.91, "asymmetry": 0.46, "isotope": "17O", "quadrupole_coupling_size_MHz": 1.18, "highest_NQR_line_MHz": 0.341}, "O6": {"Vzz_1e21_V_per_m2": 0.91, "asymmetry": 0.81, "isotope": "17O", "quadrupole_coupling_size_MHz": 0.564, "highest_NQR_line_MHz": 0.154}, "O7": {"Vzz_1e21_V_per_m2": 4.37, "asymmetry": 0.33, "isotope": "17O", "quadrupole_coupling_size_MHz": 2.71, "highest_NQR_line_MHz": 0.795}, "O8": {"Vzz_1e21_V_per_m2": -3.68, "asymmetry": 0.7, "isotope": "17O", "quadrupole_coupling_size_MHz": 2.28, "highest_NQR_line_MHz": 0.633}, "O9": {"Vzz_1e21_V_per_m2": 11.4, "asymmetry": 0.47, "isotope": "17O", "quadrupole_coupling_size_MHz": 7.08, "highest_NQR_line_MHz": 2.04}, "O10": {"Vzz_1e21_V_per_m2": 11.5, "asymmetry": 0.34, "isotope": "17O", "quadrupole_coupling_size_MHz": 7.14, "highest_NQR_line_MHz": 2.09}, "O11": {"Vzz_1e21_V_per_m2": -4.12, "asymmetry": 0.64, "isotope": "17O", "quadrupole_coupling_size_MHz": 2.55, "highest_NQR_line_MHz": 0.716}, "O12": {"Vzz_1e21_V_per_m2": 3.52, "asymmetry": 0.35, "isotope": "17O", "quadrupole_coupling_size_MHz": 2.18, "highest_NQR_line_MHz": 0.639}, "O13": {"Vzz_1e21_V_per_m2": 1.64, "asymmetry": 0.24, "isotope": "17O", "quadrupole_coupling_size_MHz": 1.02, "highest_NQR_line_MHz": 0.302}, "O14": {"Vzz_1e21_V_per_m2": 0.97, "asymmetry": 0.89, "isotope": "17O", "quadrupole_coupling_size_MHz": 0.602, "highest_NQR_line_MHz": 0.162}, "O15": {"Vzz_1e21_V_per_m2": 8.65, "asymmetry": 0.2, "isotope": "17O", "quadrupole_coupling_size_MHz": 5.36, "highest_NQR_line_MHz": 1.59}, "O16": {"Vzz_1e21_V_per_m2": -3.47, "asymmetry": 0.35, "isotope": "17O", "quadrupole_coupling_size_MHz": 2.15, "highest_NQR_line_MHz": 0.631}}}, "ground_state": {"method": "r²SCAN", "program": "dft", "energy_above_hull_meV_per_atom": 43, "magnetic_order": "antiferromagnetic"}, "notes_on_the_results": {"notes": ["By Löwdin's projections, Cu1's d orbitals hold 9.22 electrons, and dxy + dx²−y² − (dxz + dyz)/2 − dz² is −0.63, with z along the axis of Vzz; Cu2's d orbitals hold 9.11 electrons, and dxy + dx²−y² − (dxz + dyz)/2 − dz² is −0.75, with z along the axis of Vzz. These counts move charge from anions to cations, so they compare only between sites with like neighbours, and to about 0.03 electron. A positive imbalance makes Vzz more positive, but uneven p orbitals, which aren't counted, often outweigh it.", "Where the asymmetry is near 1, Vzz's sign and axis say little.", "The remaining notes are on the crystal's structure and ground state.", "The ground state's band edges weren't searched for again with spin–orbit coupling, so its gap with that may be too wide.", "Without a U, the gap in r²SCAN of a compound with moments on an open d shell can be several times too narrow."]}, "run_times": {"this_property": ["r²SCAN single point with electric field gradients (50 atoms, 80 k-points, spin-polarised): 3.5 min on 16 vCPUs (Intel Xeon).", "r²SCAN single point (50 atoms, 80 k-points, spin-polarised): 4.1 min on 16 vCPUs (Intel Xeon).", "Together these used 2.0 vCPU-hours."]}}